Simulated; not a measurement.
{"formula": "YSc2In", "space_group": "I-4m2", "property": "electric field gradients and quadrupole couplings", "method": {"name": "r²SCAN", "program": "dft", "known_error": "In our tests on 74 crystals, none a known magnet or with a U, 83 quadrupole couplings lay typically 10% from the measured ones, but small ones can be far off, and in four salts with nearly degenerate d orbitals Fe's Mössbauer splittings were mostly 1.6 to 3 times too large."}, "notes": ["The gradients are for atoms at rest. Vzz is the tensor's principal value of largest size. A coupling is the size of eQVzz/h, for the isotope's tabulated quadrupole moment Q (Stone, IAEA, INDC(NDS)-0833, 2021). A site's number counts its element's sites in the structure's order.", "Spin–orbit coupling is left out, which can move the gradients at and beside In. In our tests it moved some heavy elements' by next to nothing, and Bi's in Bi₂Se₃ by over half.", "The gradients are those of the magnetic state, whose order, uneven filling of the orbitals or slight distortion can give a site a gradient or an asymmetry that the structure's symmetry forbids. Where it makes a site's atoms differ, the largest is given. An NQR line leaves out the hyperfine field of that order, which would split it.", "The remaining notes are on the crystal's structure and ground state.", "r²SCAN can give a metal moments that are too large, or that the real one lacks, and can choose the wrong order."], "caution": "Some of these results are doubtful; see the notes after them.", "structure": {"cell": {"a": 4.624, "c": 9.42}, "sites": [["Y", "2a", 0, 0, 0], ["Sc", "2b", 0, 0, 0.5], ["Sc", "2c", 0, 0.5, 0.25], ["In", "2d", 0, 0.5, 0.75]], "relaxed_in": "r²SCAN", "starting_structure": "a calculated one from the Alexandria database"}, "values": {"sites": {"Y": {"Vzz_1e21_V_per_m2": 1.07, "asymmetry": 0.0}, "Sc1": {"Vzz_1e21_V_per_m2": 0.06, "asymmetry": 0.0, "isotope": "45Sc", "quadrupole_coupling_size_MHz": 0.316, "highest_NQR_line_MHz": 0.068}, "Sc2": {"Vzz_1e21_V_per_m2": -1.64, "asymmetry": 0.0, "isotope": "45Sc", "quadrupole_coupling_size_MHz": 8.74, "highest_NQR_line_MHz": 1.87}, "In": {"Vzz_1e21_V_per_m2": 5.92, "asymmetry": 0.0, "Vzz_axis": "along c", "isotope": "115In", "quadrupole_coupling_size_MHz": 110, "highest_NQR_line_MHz": 18.4}}}, "ground_state": {"method": "r²SCAN", "program": "dft", "energy_above_hull_meV_per_atom": 79, "magnetic_order": "ferromagnetic"}, "notes_on_the_results": {"notes": ["By Löwdin's projections, In's p orbital along the axis of Vzz holds 0.92 electrons, and the two across it 0.98 each on average. These counts move charge from anions to cations, so they compare only between sites with like neighbours, and to about 0.03 electron. In our tests an imbalance of under 0.2 electron followed the gradient poorly.", "At Y, Sc1 and Sc2, a coarser mesh of k-points may change the gradient by up to a quarter, or by 0.04 × 10²¹ V/m² where it is small."]}, "run_times": {"this_property": ["r²SCAN single point with electric field gradients, 2 runs (4 atoms, spin-polarised): 55 s (3,888 k-points) and 1.7 min (10,976 k-points) on 16 vCPUs (Intel Xeon).", "r²SCAN single point (4 atoms, 2,304 k-points, spin-polarised): 2.6 min on 4 vCPUs (Intel Xeon).", "Together these used 52 vCPU-minutes."]}}